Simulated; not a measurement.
{"formula": "Ba2CaRhO6", "space_group": "Fm-3m", "property": "band gap", "method": {"name": "HSE06, without phonons or spin–orbit coupling", "program": "dft", "known_error": "In our one test on a magnet of a 4d or 5d metal HSE06's gap was about 2 eV wider than the measured one, and in 44 magnetic insulators of 3d metals it missed by 0.7 eV on average."}, "notes": ["Whether the gap is direct is judged in the zone of the magnetic cell, which is twice as large as the crystal's primitive cell and folds its bands.", "The remaining notes are on the crystal's structure and ground state.", "r²SCAN can choose the wrong magnetic order, or give one to a crystal that really has none."], "caution": "Some of these results are doubtful; see the notes after them.", "structure": {"cell": {"a": 8.346}, "sites": [["Ba", "8c", 0.25, 0.25, 0.25], ["Ca", "4a", 0, 0, 0], ["Rh", "4b", 0.5, 0.5, 0.5], ["O", "24e", 0.2699, 0, 0]], "relaxed_in": "r²SCAN", "starting_structure": "a calculated one from the Alexandria database"}, "values": {"band_gap_eV": 1.13, "gap_type": "direct", "least_direct_gap_eV": 1.13}, "ground_state": {"method": "r²SCAN", "program": "dft", "energy_above_hull_meV_per_atom": 0, "band_gap_eV": 0.38, "magnetic_order": "antiferromagnetic"}, "notes_on_the_results": {"notes": ["HSE06 can hold up moments and open a false gap in a compound of a 4d or 5d metal that is really a metal, as many ruthenates and molybdates are.", "The remaining notes are on the crystal's structure and ground state.", "The ground state leaves out spin–orbit coupling, which is strong on Rh, and can change or remove the moments, and with them the order and any gap."]}, "run_times": {"this_property": ["HSE06 single point with band energies (20 atoms, 32 k-points, bands at 1 k-point, spin-polarised): 23 s on 16 vCPUs (AMD EPYC)."]}}